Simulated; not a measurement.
{"formula": "GdScS3", "space_group": "Pnma", "property": "relaxed structure and ground state", "method": {"name": "LDA", "program": "dft", "in_general": "The crystal is relaxed with density functional theory in a plane-wave PAW code, using LDA, the local density approximation, with spin. DFT starts from a learned potential's guess (PET-MAD or PET-OMat) where that lies near the starting structure, and from the starting structure too where the guess goes far. A few collinear magnetic orders are tried wherever a moment survives, and the relaxation keeps the starting symmetry unless such an order lowers it. All this is at 0 K, for perfectly ordered crystals, without zero-point energy, spin–orbit coupling, a Hubbard U or long-range dispersion forces.", "caveats": ["Its PAW files were made for PBE, and in tests two programs' LDA formation energies typically differed by 0.01 eV per atom, and by 0.02 in oxides."]}, "values": {"volume_Å3_per_atom": 20.1, "density_g_per_cm3": 4.93, "formation_energy_eV_per_atom": -2.12, "band_gap_eV": 1.06, "least_direct_gap_eV": 1.09, "magnetic_order": "antiferromagnetic", "net_spin_moment_μB_per_formula_unit": 0.0, "largest_atomic_spin_moment_μB": 6.86}, "structure": {"cell": {"a": 6.962, "b": 9.263, "c": 6.232}, "sites": [["Gd", "4c", 0.1065, 0.25, 0.4581], ["Sc", "4a", 0, 0, 0], ["S", "4c", 0.4573, 0.25, 0.6418], ["S", "8d", 0.1829, 0.5673, 0.6699]], "relaxed_in": "LDA", "starting_structure": "a measured one from the Crystallography Open Database", "before_relaxation": {"space_group": "Pnma", "cell": {"a": 7.036, "b": 9.457, "c": 6.383}, "sites": [["Gd", "4c", 0.0985, 0.25, 0.4626], ["Sc", "4a", 0, 0, 0], ["S", "4c", 0.4553, 0.25, 0.6385], ["S", "8d", 0.1849, 0.5669, 0.6752]]}}, "measured": ["Measured at an unlisted temperature: a = 7.036 Å, b = 9.457 Å and c = 6.383 Å (Jin et al., Journal of Solid State Chemistry 182, 1075, 2009; COD 1528608). The relaxed volume is 5.4% smaller. In the measured cell, the relaxed fractional coordinates put every atom within 0.07 Å of its measured place."], "notes_on_the_results": {"notes": ["Relaxed GdScS₃: space group Pnma, 20 atoms in the primitive cell, 20.10 Å³ per atom, 4.93 g/cm³", "Neighbours: Gd has 8 S (6 at 2.70 to 2.87 and 2 at 3.27 Å) [1 more S at 3.88 Å]. Sc has 6 S (4 at 2.50 and 2 at 2.53 Å) [ScS₆ octahedron]. S1 has 2 Sc at 2.50 Å and 2 Gd at 2.70 Å. S2 has 2 Sc at 2.50 and 2.53 Å and 3 Gd (1 at 2.75, 1 at 2.87 and 1 at 3.27 Å). The shortest Gd–Sc distance is 3.60 Å.", "Formation energy: −2.120 eV per atom, from hcp Gd (space group P6_3/mmc, antiferromagnetic in LDA, unlike the real metal), hcp Sc (space group P6_3/mmc) and orthorhombic S₈ (space group Fddd).", "Magnetism: undecided, since the lowest states are too close to rank with confidence. One has a net moment of 3.5 μB per formula unit, and the results here are for another, which is antiferromagnetic, with no net moment. Spins are opposed in all of the Gd–Gd pairs at 4.34 Å and in none at 4.89 Å. The spins form alternating (001) layers, 3.1 Å apart. The pairs that S bridges at over 140° are Gd–S–Gd at 5.93 Å (150°), all opposed. The moments within atomic spheres, whose radii are about 0.4 of each atom's shortest bond and so grow with it, are Gd ±6.86 μB.", "This is the lowest state found from 14 collinear starts. On the structure relaxed from parallel spins, rougher runs with fewer k-points give the states these energies in meV per Gd, by the share of Gd–Gd pairs that are opposed: this order (all at 4.34 Å, none at 4.89 Å, all at 5.04 Å and all at 5.93 Å), −1.5; all at 4.34 Å, half at 4.89 Å, all at 5.04 Å and half at 5.93 Å, −1.5; all at 4.34 Å, all at 4.89 Å, all at 5.04 Å and none at 5.93 Å, −1.4; half at 4.34 Å, none at 4.89 Å, half at 5.04 Å and half at 5.93 Å, −1.2; parallel, 0. With the full k-points, and relaxed only where that promised a gain, this state lies 1.5 meV per Gd below parallel spins. This order promised next to none, so its structure is the one to which the parallel start relaxed. In the rougher runs, an opposed order at −1.4 meV per Gd has a gap in LDA that is 0.17 eV wider than parallel spins'. The list leaves out further states, from −1.1 up.", "Band gap (LDA): 1.06 eV, indirect, from Γ to the zone-boundary point k = (0.5, 0, 0.5). The least direct gap is 1.09 eV, at Γ. Here k is in the reciprocal axes of the conventional cell."]}, "run_times": {"this_calculation": ["LDA single point, 9 runs (20 atoms, spin-polarised): from 25 s (36 k-points, light settings) to 69 s (96 k-points) on 4 vCPUs (Intel Xeon), summing to 5.5 min.", "LDA single point, 12 runs (spin-polarised): from 11 s (40 atoms, 16 k-points, light settings) to 1.7 min (20 atoms, 96 k-points) on 16 vCPUs, summing to 8.5 min.", "LDA relaxation, 2 runs (20 atoms, spin-polarised): 11 s (54 k-points, 2 steps) and 60 s (24 k-points, 5 steps) on 16 vCPUs.", "LDA single point with band energies, 2 runs (20 atoms, 96 k-points, spin-polarised): 19 s (bands at 68 k-points) and 29 s (bands at 27 k-points) on 16 vCPUs (AMD EPYC).", "Together these used 3.2 vCPU-hours."]}}